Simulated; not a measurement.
{"film": "amorphous In–Zn oxide (In:Zn = 2:1)", "defect": "a doubly ionised oxygen vacancy", "series": "Oxygen vacancies in whole cells of amorphous In–Ga–Zn oxides, from film to film", "method": "Plane-wave PAW DFT in our DFT code, at the one k-point (¼, ¼, ¼) and at the film's own fixed lattice. r²SCAN found the structures, with the middle of a smooth cutoff at 330 eV in the searches and then at 540 eV. HSE06, DD-PBE0 and HISS are single points at those structures, at 510 eV. DD-PBE0 has 1/ε∞ = 0.246 of exact exchange, by the film's calculated ε∞, and HISS is a double range-separated hybrid. An even number of electrons was relaxed without spin, and then tested for a lower magnetic state in r²SCAN, but not in the hybrids. \"HSE06, relaxed\" has each structure converged again in HSE06. The search alone was at the k-point (½, ½, ½). A site is named by the metals about its O in the perfect film. A vacancy's site is the O's place that is left over when all O are matched to those by the least movement. The vacancy was relaxed at every O, and again with each near O halfway into it. Further starts came from a learned potential, which relaxed nine hard shakes at every O, and annealed the 16 lowest sites for 16 ps at up to 900 K. The neutral vacancy was relaxed at every O and about the lowest ionised forms, with metals drawn together, but had no anneal of its own, which may raise the level. A neutral form counts only if it keeps its electrons, though one that gives them to the conduction band may lie lower. A minimum or a hop wasn't kept if its atoms that move over 0.5 Å (16 or more, for a neutral form) form a chain across the cell, and so join their own images. A glass can relax for good when it's disturbed. So at low or limiting minima the defect was undone and the film relaxed, and any gain of over 0.05 eV was added back there, and at each minimum that is nearer to that film than to the first. That test can miss a gain, so a low site may still owe some of its depth to one. It can also find a gain that a form hadn't taken, which puts that form too high. A vacancy's O was put back in its own place and in other holes, 24 of them for the lowest sites. A minimum's chain across the cell was counted from the first film. But once the search had ended, up to two refused minima of charge +2 were tested further, if they lay over 0.05 eV under the lowest and had no chain as counted from a film that had relaxed for good. Each was kept if it stayed that low after more tests for a gain, and also after allowing for its change against plain vacancies in a cell four times as large. A gain that those tests found was also added back at any kept minimum that is nearer to its film than to every earlier one. The table's energies are r²SCAN single points at 540 eV on the search's structures. An O's lowest minimum may also be one that the search for hops came upon, and the low sites were searched hardest. The cell's lowest were relaxed again at 540 eV. A linear fit of ours, of the hybrids' energies to interatomic distances, then picked any further minima of charge +2 that a hybrid might put under the lowest, and up to three of those were converged too. One was passed over if it lay in another relaxed film, or if its own or a neighbour's undoing showed a gain in r²SCAN, or by that fit one of over half its depth in a hybrid. No value is the fit's. A formation energy has the Fermi level at the same method's conduction edge, with the atoms at rest, counts O from ½O₂ and H from ½H₂, and has Kumagai and Oba's correction for a charge's images, as the mean over the cell's converged structures at that charge. The level is the Fermi level at which the lowest forms that were found at the two charges tie, wherever they lie in the cell. It's counted from that edge, so one in the gap is negative. Lengths, charges and harmonic wavenumbers are r²SCAN's. In, Ga and Zn count as bonded to O within 2.65, 2.35 and 2.5 Å, and to H within 2.45, 2.2 and 2.25. A bond to O is broken or made if it passes that by 0.15 Å on both sides.", "film's_making": "The film is modelled by 8 cubic, periodic and stoichiometric cells of 168 atoms, with no surface and no hydrogen of their own. A learned potential cooled each from a melt, at 30 K/ps from 1,900 to 700 K, at no pressure. Most compositions were cooled more slowly, but those like this one then tend to crystallise. r²SCAN relaxed the cells to zero pressure, though a cube keeps a shear stress of about 1 GPa, and aged them: it put a vacancy (neutral, and +2) or a proton at each O, or a hydride beside each metal atom, relaxed, undid that and relaxed again, and kept any form that was over 0.04 eV lower with no O–O or metal–metal bond. A wider search can still find lower ones. A sputtered or ALD film isn't made so, and its structure may differ.", "known_errors": "In six cells of different compositions, r²SCAN's search for the ionised vacancy went on with more starts at every O, about 65% more hops and a longer anneal at 1,000 K, which lowered the lowest site in two, by 0.05 and 0.15 eV (2 and 10% of the long-range barrier). None of those cells was of lowered density. A minimum that is nearer to several relaxed films than to the first takes the greatest of their gains, which may be too much. At the search's own sites every method takes r²SCAN's gain, which the lowest has in about a third of the cells. Some of a site's depth in a hybrid may be a gain of the film's that r²SCAN lacks. The remaining tests were of defects at single sites in such films. Forms in five compositions were relaxed again in cells eight times as large, in r²SCAN at the lower cutoff and with no new search. Some bare vacancies then gave their electrons to the band, and fell by 0.4 to 1.5 eV (30% of r²SCAN's gap or more), so the small cell can hold forms that a film wouldn't. They were all three neutral ones whose filled level lay within 0.3 eV of the conduction edge, three of 13 from there to 0.7, and seven of nine at +1 within 0.6, but none of 13 deeper forms. With electrons kept at the defect, 39 levels moved by 0.05 eV (root mean square; 4% of that gap), and 81 formation energies by 0.06, but 20 others, in which more than five atoms move over 0.5 Å, by 0.18 (15%). At the same structures, 16 r²SCAN levels differed in VASP by 0.04 eV, and 40 formation energies by 0.07 (root mean squares; 3 and 5% of the gap). From each method's conduction edge, 29 levels lay on average 0.57 eV higher in r²SCAN than in the RPA with G₀W₀'s edge, and 0.40 higher in HSE06 (19 and 14% of G₀W₀'s gap). DD-PBE0's and HISS's differed from the RPA's by 2 and 5% of it (root mean squares), though their gaps are 17% wider.", "lab_check": "We found no measured thermodynamic level or formation energy of this defect in an amorphous film, so those and their trends with composition are unchecked. In crystalline ZnO, each method makes the vacancy deep, with no stable +1 charge, as is observed. Its filled level's depth there was 32% (1.0 eV) less than its absorption peak's energy in HSE06, which misses our bar of 0.8 eV, and 9 to 11% less in DD-PBE0 and HISS. With no bar set, 53 neutral vacancies' filled levels in amorphous InGaZnO₄ were compared with the mean optical depths of states in two sorts of transistor, which were put down to vacancies only by comparison with DFT. On average HSE06's were 17 and 31% too shallow, DD-PBE0's 36 and 13% too deep, and HISS's within 15%. HSE06's gap of amorphous InGaZnO₄ is 21% under measured ones, and DD-PBE0's and HISS's are 8 to 9% over.", "cell": {"name": "cell 5", "atoms": "In48 Zn24 O96", "side_Å": 12.98, "film's_density_g/cm³": 6.48, "defects_per_cm³": "5e+20"}, "table_in_r²SCAN": {"columns": "the O that was taken out and its metals; after a plain relaxation, the O whose place is vacant, the furthest move of an atom in Å and the energy; and the energy of the lowest minimum that was found with the first O's place vacant. Energies are in eV, over the table's lowest.", "rows": ["72 In3Zn 72 0.8 0.95 0.93", "73 In2Zn2 73 0.6 1.30 0.95", "74 In3Zn 74 0.8 1.31 0.70", "75 In2Zn2 75 1.0 1.21 1.21", "76 In2Zn2 76 0.9 2.46 2.31", "77 In3Zn 77 0.8 1.57 1.40", "78 In3Zn 145 3.0 0.29 2.79", "79 In3Zn 79 1.2 0.91 0.55", "80 In3Zn 80 0.8 1.23 1.20", "81 In4 81 0.8 2.45 2.43", "82 InZn2 82 0.9 2.14 1.64", "83 In2Zn2 83 1.1 0.99 0.99", "84 In2Zn2 84 1.4 1.02 0.61", "85 InZn2 85 0.9 0.85 0.85", "86 In3Zn 86 1.0 2.01 2.01", "87 In2Zn 87 0.9 0.94 0.94", "88 In3 88 0.6 1.22 1.19", "89 In2Zn 89 1.1 1.93 1.93", "90 In3Zn 90 1.0 0.76 0.76", "91 In3 91 1.1 2.81 2.81", "92 In3Zn 92 1.0 1.45 1.45", "93 In4 93 0.8 2.25 2.20", "94 In3Zn 94 1.0 1.09 1.09", "95 In3Zn 95 0.8 2.14 1.73", "96 In4 96 0.9 0.63 0.27", "97 In3 97 0.9 2.51 2.11", "98 In2Zn2 98 0.8 1.21 0.84", "99 In3Zn 99 1.2 2.00 2.00", "100 In4 100 1.2 0.22 0.18", "101 In2Zn2 101 0.9 1.89 1.84", "102 In2Zn2 102 0.7 1.89 1.87", "103 In3 103 0.5 2.28 2.18", "104 In3Zn 104 0.8 1.67 1.44", "105 In3 105 0.7 1.82 1.73", "106 In3Zn 106 0.8 2.72 2.72", "107 In3Zn 107 0.9 1.24 0.45", "108 In3Zn 100 1.6 0.44 0.32", "109 In2Zn2 124 2.6 0.77 none", "110 In2Zn2 158 3.0 1.23 2.04", "111 In4 111 1.0 1.36 1.17", "112 In2Zn2 112 0.8 0.90 0.33", "113 In3Zn 113 1.2 1.42 1.34", "114 In3Zn 124 1.6 0.77 0.43", "115 In3 115 0.4 1.19 0.90", "116 InZn3 116 0.9 1.82 1.82", "117 In4 133 2.4 0.94 1.19", "118 In2Zn2 118 0.6 1.48 0.36", "119 In3 119 0.9 2.24 2.24", "120 In3Zn 100 2.5 0.43 none", "121 InZn3 121 1.3 1.43 1.43", "122 In3Zn2 127 2.5 1.05 2.03", "123 In2Zn2 123 0.6 1.63 1.63", "124 In2Zn2 124 1.1 0.77 0.00", "125 In3 125 1.3 0.97 0.58", "126 In2Zn2 126 1.0 1.63 1.58", "127 In3Zn 127 1.0 1.04 1.04", "128 In3Zn 128 0.8 2.07 2.07", "129 In3Zn2 129 0.4 1.63 1.31", "130 In3Zn 130 0.5 2.05 1.34", "131 In2Zn2 131 0.9 1.87 1.81", "132 In3 132 0.9 1.47 1.43", "133 In3Zn 133 0.4 0.94 0.94", "134 In4 134 0.7 2.57 2.57", "135 In3Zn 135 0.8 1.76 1.45", "136 In4 136 0.9 1.08 0.98", "137 In3 137 1.2 1.32 1.31", "138 In4Zn 138 1.4 1.42 1.19", "139 In3Zn 139 1.2 0.56 0.54", "140 In3Zn 140 0.8 2.05 1.96", "141 In2Zn2 141 1.0 1.45 1.29", "142 In2Zn2 142 0.9 1.14 1.10", "143 In2Zn2 143 1.1 2.67 2.67", "144 In4 144 1.0 1.79 1.79", "145 In3Zn 145 0.9 0.29 0.27", "147 In4 147 0.5 0.65 0.56", "148 In3Zn 94 2.0 1.09 none", "149 In3Zn 149 0.7 0.24 0.03", "150 In3 150 1.1 1.24 1.24", "151 In2Zn 151 0.8 2.33 2.08", "152 In2Zn2 152 1.0 1.77 1.75", "153 In4 153 0.7 1.67 1.67", "154 In3Zn 111 1.5 1.20 none", "155 In4 155 0.8 1.77 1.77", "156 In4 156 0.8 1.76 1.76", "157 In3Zn 157 1.5 1.18 1.18", "158 In3Zn 158 0.8 1.30 1.23", "159 In2Zn2 159 1.2 1.89 1.89", "160 In2Zn2 160 1.0 1.42 1.42", "161 InZn2 100 2.1 0.22 1.17", "163 In3Zn 133 1.6 1.03 1.41", "164 In3Zn 145 2.4 0.27 1.99", "165 In3 138 2.5 1.19 1.69", "166 In2Zn2 166 1.6 1.72 1.55", "167 In4 114 2.8 0.81 1.15"], "after_a_plain_relaxation": {"mean_eV": 1.41, "standard_deviation_eV": 0.61, "mean_by_metals_eV": {"InZn2": "1.07 at 3 sites", "In3Zn": "1.22 at 34 sites", "In4": "1.42 at 14 sites", "In2Zn2": "1.50 at 24 sites", "In3": "1.69 at 12 sites", "In2Zn": "1.69 at 4 sites"}}}, "cell's_gap_eV": {"r²SCAN": 0.92, "HSE06": 1.98, "DD-PBE0": 2.63, "HISS": 2.87, "HSE06, relaxed": 2.05}, "lowest_at_charge_+2": [{"site": "O 124 (In2Zn2)", "its_metals_in_the_perfect_film_(and_how_many_O_each_has)": "Zn at 1.95 Å (5 O), Zn at 2.12 Å (5 O), In at 2.19 Å (6 O), In at 2.21 Å (6 O)", "film's_change": {"furthest_move": "O by 1.61 Å", "move_over_0.5_Å": "10 O, 1 Zn and 2 In", "bonds_broken": "8 In–O and 3 Zn–O", "bonds_made": "5 In–O and 3 Zn–O"}, "atoms_within_3.5_Å_xyz": "O -0.64 1.57 0.88; Zn 0.21 0.14 1.93; Zn -1.49 1.23 -0.82; O -0.24 0.47 -2.07; In -1.29 -2.07 -0.04; In 2.48 -0.03 -0.48; O 0.08 -1.86 1.72; O -2.60 -0.40 -0.18; O 2.06 0.83 1.47; O 0.50 -2.60 -0.96; O 1.99 1.98 -1.08; In 1.17 2.79 0.91", "formation_energy_eV": {"r²SCAN": 1.15, "HSE06": 1.26, "DD-PBE0": 1.84, "HISS": 2.21, "HSE06, relaxed": 1.28}, "notes": ["Here or in a minimum beside it the film itself has relaxed for good, for which 0.29 eV, from the search, was added to every method's energy."]}, {"site": "O 149 (In3Zn)", "its_metals_in_the_perfect_film_(and_how_many_O_each_has)": "Zn at 1.98 Å (5 O), In at 2.13 Å (5 O), In at 2.23 Å (6 O), In at 2.33 Å (6 O)", "film's_change": {"furthest_move": "O by 1.53 Å", "move_over_0.5_Å": "5 O and 1 In", "bonds_broken": "5 In–O and 2 Zn–O", "bonds_made": "3 In–O and 1 Zn–O"}, "formation_energy_eV": {"r²SCAN": 1.17, "HSE06": 1.19, "DD-PBE0": 1.77, "HISS": 2.15, "HSE06, relaxed": 1.24}}, {"site": "O 100 (In4)", "its_metals_in_the_perfect_film_(and_how_many_O_each_has)": "In at 2.07 Å (5 O), In at 2.19 Å (6 O), In at 2.29 Å (6 O), In at 2.40 Å (6 O)", "film's_change": {"furthest_move": "O by 2.10 Å", "move_over_0.5_Å": "7 O, 3 In and 2 Zn", "bonds_broken": "7 In–O and 2 Zn–O", "bonds_made": "8 In–O and 2 Zn–O"}, "atoms_within_3.5_Å_xyz": "O -1.05 -0.54 -1.35; In -1.95 -0.06 0.50; In 1.08 1.73 0.59; O -1.01 1.90 0.75; O -0.93 -2.04 0.83; O 0.85 0.26 2.33; In 0.16 -2.27 -1.14; In 0.82 -1.84 2.13; O 2.85 0.73 0.08; O 1.75 -2.34 0.39; O 1.49 2.67 -1.32; O -2.22 -0.15 2.59; Zn -1.97 2.67 -0.89; Zn 3.21 -1.21 -0.06", "formation_energy_eV": {"r²SCAN": 1.33}, "notes": ["Here or in a minimum beside it the film itself has relaxed for good, for which 0.14 eV, from the search, was added to every method's energy."]}], "lowest_at_charge_0,_from_216_starts": [{"site": "O 115 (In3)", "trapped_electrons": {"of_the_highest_filled_level": "In with 4 O has 20% (and gains 0.58 e), In with 4 O has 17% (and gains 0.50 e)", "closest_of_those_metals": "In–In at 2.94 Å, against 3.65 in the perfect film"}, "film's_change": {"furthest_move": "In by 0.42 Å", "bonds_broken": "1 Zn–O"}, "atoms_within_3.5_Å_xyz": "In 1.22 1.12 0.11; In 0.62 -1.76 0.07; O -1.53 -2.01 -0.14; In -1.35 0.94 -1.98; O 0.74 1.49 -2.03; O -2.63 0.88 -0.26; O 1.51 0.88 2.24; O -0.16 -1.89 2.20; O -0.42 -0.72 -2.93; O 0.13 3.04 0.25; In -0.17 0.03 3.14; O -2.21 0.12 2.67", "formation_energy_eV": {"r²SCAN": 2.57, "HSE06": 2.28, "DD-PBE0": 2.29, "HISS": 2.61, "HSE06, relaxed": 2.28}}, {"site": "O 125 (In3)", "trapped_electrons": {"of_the_highest_filled_level": "In with 4 O has 18% (and gains 0.65 e), In with 4 O has 13% (and gains 0.50 e)", "closest_of_those_metals": "In–In at 2.85 Å, against 3.29 in the perfect film"}, "film's_change": {"furthest_move": "O by 1.62 Å", "move_over_0.5_Å": "12 O, 1 Zn and 4 In", "bonds_broken": "8 In–O and 3 Zn–O", "bonds_made": "7 In–O and 3 Zn–O"}, "formation_energy_eV": {"r²SCAN": 2.66, "HSE06": 2.5, "DD-PBE0": 2.5, "HISS": 2.89, "HSE06, relaxed": 2.49}, "notes": ["Here or in a minimum beside it the film itself has relaxed for good, for which 0.30 eV, from the search, was added to every method's energy."]}], "level_(+2/0)_from_the_conduction_edge_eV": {"r²SCAN": 0.71, "HSE06": 0.55, "DD-PBE0": 0.26, "HISS": 0.23, "HSE06, relaxed": 0.52}, "methods_agree_on_its_sign": true, "notes": ["The defect was undone at 38 minima of charge +2, and gains of up to 0.34 eV were added back at 37 of all 476."], "run_times": ["rough r²SCAN relaxations of a search, in our DFT code, 115 runs (167 to 168 atoms): 60 to 2,425 s each on 4 vCPUs (AMD EPYC, Intel Xeon).", "relaxations with a learned potential, and not DFT, 2 runs (167 atoms): 69 to 83 s each on one shared H100.", "anneals by molecular dynamics, and relaxations with a learned potential, and not DFT, 2 runs (167 atoms): 184 to 185 s each on one shared H100.", "r²SCAN single points at the search's sites, with the search for lower states, in our DFT code, 7 runs (167 atoms): 29 to 113 s each on one H100.", "r²SCAN relaxation and single point, in our DFT code, 8 runs (167 to 168 atoms): 171 to 623 s each on 8 vCPUs (AMD EPYC, Intel Xeon).", "single points in HSE06, DD-PBE0, HISS, with the search for lower states, in our DFT code, 22 runs (167 atoms): 37 to 61 s each on one H100.", "HSE06 relaxation and single point, in our DFT code, 7 runs (167 atoms): 22 to 34 s each on one H100.", "single points in HSE06, DD-PBE0, HISS, with the search for lower states, in our DFT code (168 atoms): 37 s on one H200.", "HSE06 relaxation and single point, in our DFT code (168 atoms): 25 s on one H200.", "single points in r²SCAN, HSE06, DD-PBE0, HISS, with the search for lower states, in our DFT code (168 atoms): 121 s on one H200.", "single points in HSE06, with the search for lower states, in our DFT code (168 atoms): 36 s on one H200.", "the whole cell's rough r²SCAN force constants, by finite differences, in our DFT code, 19 runs (167 atoms): 133 to 185 s each on one H100.", "r²SCAN saddle search and single point, in our DFT code, 15 runs (167 atoms): 202 to 738 s each on 8 vCPUs (AMD EPYC, Intel Xeon).", "HSE06 saddle search and single point, in our DFT code, 15 runs (167 atoms): 27 to 95 s each on one H100.", "the molecule O₂ in each method, in our DFT code (2 atoms): 246 s on 8 vCPUs (AMD EPYC)."]}